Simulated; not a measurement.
{"formula": "TaNi2Se3", "space_group": "P2_1/m", "property": "band gap", "method": {"name": "HSE06, without phonons or spin–orbit coupling", "program": "dft", "known_error": "In our tests HSE06 left no gap in two magnets that are measured to have one of about 1 eV or more."}, "notes": ["The calculation keeps the crystal's symmetry, so it could miss a gap that needs orbitals or charges to order, or atoms to pair."], "caution": "The crystal's structure or ground state is in some doubt; see the notes after the results.", "structure": {"cell": {"a": 6.997, "b": 3.528, "c": 9.658, "beta": 104.94}, "sites": [["Ni", "2e", 0.0571, 0.25, 0.4312], ["Ni", "2e", 0.5938, 0.25, 0.0893], ["Ta", "2e", 0.2194, 0.25, 0.7031], ["Se", "2e", 0.5767, 0.25, 0.8369], ["Se", "2e", 0.7154, 0.25, 0.4915], ["Se", "2e", 0.9486, 0.25, 0.1726]], "relaxed_in": "r²SCAN+rVV10", "starting_structure": "a calculated one, made by putting other elements into a structure from the Materials Project or the Crystallography Open Database and relaxing it with the learned potential PET-OMat"}, "values": {"band_gap_eV": 0.0, "sizes_of_the_largest_moments_within_atomic_spheres_μB": {"Ni": 0.85}}, "ground_state": {"method": "r²SCAN+rVV10", "program": "dft", "energy_above_hull_meV_per_atom": 14, "band_gap_eV": 0.0, "band_gap_with_spin_orbit_eV": 0.0, "magnetic_order": "antiferromagnetic", "kind_of_order_is_decided_in_this_method": false}, "notes_on_the_results": {"notes": ["The bands touch, cross or nearly do, so any gap is under 0.05 eV.", "The band edges aren't followed once the gap has closed, so how far the bands overlap or have crossed is unknown.", "The remaining notes are on the crystal's structure and ground state.", "The magnetic order is undecided, since the lowest states are too close to rank with confidence. DFT often gives a metal weak moments that the real one lacks, so this one's may not be real."]}, "run_times": {"this_property": ["HSE06 single point with band energies, 2 runs (24 atoms, 40 k-points, bands at 13 k-points, spin-polarised): 3.1 to 7.6 min each on 32 vCPUs (AMD EPYC).", "PBEsol+U single point, 2 runs (24 atoms, 8 k-points, spin-polarised): 21 to 28 s each on 4 vCPUs.", "PBEsol+U search for the lowest filling of the orbitals (24 atoms, 8 k-points, spin-polarised, light settings): 32 s on one H100 GPU.", "Together these used 5.8 vCPU-hours and 32 s of an H100."]}}